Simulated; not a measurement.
{"material": "amorphous Hf₀.₇Sn₀.₃O₁.₇₁N₀.₁₉ on 4H-SiC", "family": "amorphous insulators on GaN and silicon carbide", "design": {"channel": "4H-SiC", "host": "Hf", "guest": "Sn", "share": 0.3, "nitrogen": 0.1}, "what": "one cell of amorphous Hf₀.₇Sn₀.₃O₁.₇₁N₀.₁₉", "formula": "Hf25Sn11N6O63", "method": "Quenched from the melt with the learned potential PET-MAD, which also gave the vibrations, and relaxed with its cell in r²SCAN (our DFT code). The gap with vibrations is from one snapshot, so its difference from the gap at rest is noisy. A gap is at Γ. It passes over one filled level for every 20 anions, and up to as many empty ones that are spread over fewer than ten atoms. The optical permittivity is from r²SCAN in VASP.", "check_against_measurements": {"summary": "Barriers for holes were compared with 18 photoemission values from three groups, mostly of simple oxides on GaN. A change of insulator within one group's values was 0.63 eV off, against 1.03 eV for predicting no change, but among the metal oxides alone it was hardly better than predicting no change. Barriers for electrons failed the same check (1.6 eV off, no better than no change), and oxynitrides, the interface's own dipole and the other properties are unchecked.", "properties": {"barrier for holes": {"bar": "missed, with an error in a change of 0.63 eV, where 0.5 was allowed and predicting no change gives 1.03", "least_change_taken_as_resolved": "0.65 eV"}}, "failed": {"barrier for electrons": "an error in a change of 1.63 eV, against a bar of 0.50 and 1.60 for predicting no change"}}, "known_limit": "Against 12 measured cases on GaN and SiC, ten of this method's conduction edges were within about 0.8 eV, as often high as low. MgO's was about 3 eV too low, and that of an oxide of Al and Ti 1.5 eV too high. So a change in the barrier for electrons between insulators was no better than predicting none.", "caveats": ["By our own rule, a cell is partly crystallised if its cations' strongest Bragg peak is over half a perfect crystal's. Glassy ones have 0.15 to 0.4 of it, and some lie between.", "The hybrid's gaps of these glasses can miss those of real films by about 2 eV either way. Silica's is 9.9 eV against a measured 8.9 (Afanas'ev and Stesmans, 2000), and MgO's barriers on GaN are 2.3 eV for holes and 0.1 for electrons, against a measured 1.2 and 2.8 (Supardan and colleagues, 2019)."], "quench_ps": 13.8, "partly_crystallised": false, "density_g_cm3": 7.714, "optical_permittivity_zz": 4.085, "gap_ev": {"r2scan": 3.072, "hse06": 4.049, "dielectric_dependent_pbe0": 4.747, "dielectric_dependent_pbe0_with_vibrations": 4.515}, "cations": {"Hf": {"anions_around": 5.88, "median_bond_angstrom": 2.105}, "Sn": {"anions_around": 5.273, "median_bond_angstrom": 2.062}}, "largest_force_left_ev_angstrom": 0.035, "structure_from_learned_potential": {"lattice_angstrom": [[11.37, 0.0, 0.0], [0.0, 11.37, 0.0], [0.0, 0.0, 11.37]], "sites_fractional": [["O", 0.211, 0.3142, 0.4865], ["O", 0.0628, 0.2969, 0.1695], ["O", 0.5525, 0.7061, 0.6276], ["O", 0.2807, 0.2764, 0.8002], ["O", 0.0672, 0.875, 0.555], ["O", 0.6327, 0.1403, 0.6723], ["Hf", 0.6642, 0.2673, 0.7894], ["Hf", 0.6011, 0.629, 0.1822], ["Hf", 0.7987, 0.544, 0.391], ["Hf", 0.8582, 0.0479, 0.2514], ["Hf", 0.4438, 0.9102, 0.7951], ["Hf", 0.4492, 0.8085, 0.5361], ["Hf", 0.8227, 0.2313, 0.4822], ["N", 0.5623, 0.9088, 0.4224], ["O", 0.7135, 0.685, 0.0421], ["O", 0.3743, 0.6665, 0.4646], ["Hf", 0.259, 0.9762, 0.3109], ["N", 0.9574, 0.621, 0.2636], ["O", 0.6918, 0.5409, 0.5381], ["Sn", 0.5352, 0.9378, 0.2439], ["O", 0.3115, 0.922, 0.4762], ["O", 0.7208, 0.1654, 0.1958], ["Sn", 0.4339, 0.129, 0.0505], ["Hf", 0.0831, 0.4723, 0.2041], ["O", 0.7843, 0.3174, 0.6426], ["O", 0.9176, 0.1017, 0.0842], ["O", 0.3772, 0.5589, 0.755], ["O", 0.0858, 0.7397, 0.7515], ["O", 0.3981, 0.0576, 0.2187], ["Sn", 0.9888, 0.6244, 0.849], ["Sn", 0.0906, 0.1558, 0.0661], ["Hf", 0.9536, 0.914, 0.9859], ["O", 0.3124, 0.026, 0.7122], ["Sn", 0.2378, 0.6515, 0.7136], ["O", 0.9739, 0.496, 0.0556], ["O", 0.8989, 0.9302, 0.3846], ["N", 0.8103, 0.1642, 0.8418], ["O", 0.7117, 0.1131, 0.4343], ["Hf", 0.5631, 0.0681, 0.5212], ["O", 0.9125, 0.488, 0.5223], ["O", 0.4895, 0.7846, 0.9053], ["N", 0.7402, 0.3188, 0.0249], ["O", 0.7588, 0.3624, 0.3665], ["Hf", 0.088, 0.4343, 0.535], ["O", 0.6892, 0.6876, 0.3364], ["O", 0.9045, 0.9108, 0.7915], ["O", 0.512, 0.947, 0.6374], ["Hf", 0.1248, 0.2329, 0.3379], ["O", 0.4891, 0.2752, 0.1227], ["O", 0.8696, 0.6586, 0.7146], ["Hf", 0.1876, 0.9933, 0.585], ["O", 0.1737, 0.0878, 0.4372], ["O", 0.2196, 0.5457, 0.2729], ["Sn", 0.9346, 0.8041, 0.6383], ["O", 0.4363, 0.1628, 0.4641], ["O", 0.1662, 0.5794, 0.5736], ["O", 0.883, 0.7239, 0.4677], ["N", 0.0476, 0.2699, 0.9155], ["O", 0.6269, 0.9453, 0.8314], ["O", 0.5554, 0.476, 0.1048], ["Hf", 0.3866, 0.3223, 0.4322], ["O", 0.5757, 0.0119, 0.0736], ["O", 0.4269, 0.6056, 0.2184], ["O", 0.2843, 0.3103, 0.2749], ["O", 0.7714, 0.8892, 0.5951], ["O", 0.1033, 0.0931, 0.717], ["Hf", 0.235, 0.1112, 0.8418], ["Hf", 0.6586, 0.3458, 0.1963], ["Hf", 0.7241, 0.1283, 0.0171], ["Sn", 0.1989, 0.3822, 0.9066], ["O", 0.7203, 0.9323, 0.2576], ["O", 0.0274, 0.3358, 0.6612], ["Hf", 0.3915, 0.4257, 0.1731], ["Sn", 0.9912, 0.7908, 0.3233], ["O", 0.2397, 0.4473, 0.0633], ["Hf", 0.8012, 0.4921, 0.6648], ["O", 0.1435, 0.0836, 0.2197], ["Hf", 0.7397, 0.8448, 0.4194], ["O", 0.8864, 0.4736, 0.8358], ["O", 0.3303, 0.8015, 0.689], ["O", 0.3767, 0.02, 0.9218], ["Hf", 0.6297, 0.8427, 0.9875], ["O", 0.3743, 0.845, 0.2635], ["O", 0.1618, 0.8172, 0.3091], ["Hf", 0.7632, 0.0068, 0.7332], ["N", 0.9626, 0.733, 0.985], ["O", 0.1043, 0.0156, 0.953], ["O", 0.144, 0.5332, 0.8324], ["O", 0.5552, 0.7962, 0.1424], ["O", 0.4488, 0.4198, 0.5563], ["O", 0.2631, 0.1929, 0.0163], ["Sn", 0.8718, 0.6384, 0.107], ["O", 0.7816, 0.9488, 0.9963], ["O", 0.0451, 0.3992, 0.3613], ["O", 0.6371, 0.4472, 0.7571], ["Hf", 0.3052, 0.691, 0.3142], ["Sn", 0.9655, 0.1985, 0.7448], ["Hf", 0.5187, 0.5382, 0.6561], ["O", 0.9438, 0.174, 0.3608], ["O", 0.9535, 0.8932, 0.1705], ["O", 0.8797, 0.1116, 0.6143], ["O", 0.5756, 0.1827, 0.9181], ["O", 0.5056, 0.3886, 0.3138], ["O", 0.7503, 0.5143, 0.2071], ["Sn", 0.898, 0.3586, 0.9721]]}, "structure_after_r2scan": {"lattice_angstrom": [[11.295, -0.317, 0.066], [-0.317, 11.418, 0.151], [0.066, 0.151, 11.461]], "sites_fractional": [["O", 0.2119, 0.3223, 0.4804], ["O", 0.0723, 0.3105, 0.1653], ["O", 0.5281, 0.6853, 0.6142], ["O", 0.2997, 0.266, 0.7909], ["O", 0.0634, 0.8894, 0.5602], ["O", 0.6301, 0.128, 0.6737], ["Hf", 0.6665, 0.256, 0.7829], ["Hf", 0.5988, 0.6223, 0.1951], ["Hf", 0.7964, 0.5447, 0.3992], ["Hf", 0.8619, 0.0506, 0.2518], ["Hf", 0.4425, 0.903, 0.8004], ["Hf", 0.4289, 0.7995, 0.5349], ["Hf", 0.8237, 0.2276, 0.4848], ["N", 0.5532, 0.9009, 0.4237], ["O", 0.7083, 0.6886, 0.0504], ["O", 0.3452, 0.6834, 0.4359], ["Hf", 0.2568, 0.985, 0.3103], ["N", 0.9454, 0.629, 0.2719], ["O", 0.6885, 0.5366, 0.5459], ["Sn", 0.5333, 0.937, 0.2472], ["O", 0.3116, 0.9329, 0.4764], ["O", 0.7266, 0.1613, 0.2005], ["Sn", 0.4403, 0.1225, 0.0512], ["Hf", 0.0524, 0.4836, 0.2118], ["O", 0.7847, 0.3155, 0.6402], ["O", 0.9234, 0.1053, 0.0838], ["O", 0.3509, 0.5223, 0.7612], ["O", 0.0765, 0.7365, 0.7429], ["O", 0.4076, 0.0684, 0.231], ["Sn", 0.9781, 0.6305, 0.8541], ["Sn", 0.1002, 0.1693, 0.0631], ["Hf", 0.9494, 0.9198, 0.9891], ["O", 0.3081, 0.009, 0.7172], ["Sn", 0.2274, 0.6447, 0.7231], ["O", 0.9611, 0.5042, 0.0581], ["O", 0.8971, 0.9323, 0.3855], ["N", 0.8137, 0.1629, 0.8422], ["O", 0.7061, 0.1096, 0.4434], ["Hf", 0.5527, 0.0597, 0.5247], ["O", 0.9164, 0.4962, 0.5278], ["O", 0.4789, 0.7799, 0.9175], ["N", 0.7561, 0.3158, 0.032], ["O", 0.7679, 0.3613, 0.3728], ["Hf", 0.0905, 0.4358, 0.535], ["O", 0.6879, 0.6846, 0.3455], ["O", 0.9025, 0.9125, 0.7939], ["O", 0.5107, 0.9299, 0.6396], ["Hf", 0.1267, 0.2416, 0.3346], ["O", 0.5059, 0.2671, 0.1209], ["O", 0.8536, 0.6618, 0.7237], ["Hf", 0.1885, 0.0076, 0.583], ["O", 0.1786, 0.0982, 0.4317], ["O", 0.1902, 0.5811, 0.2052], ["Sn", 0.9296, 0.8058, 0.6417], ["O", 0.4358, 0.1693, 0.4828], ["O", 0.1724, 0.5784, 0.578], ["O", 0.8809, 0.728, 0.4755], ["N", 0.0656, 0.2811, 0.9112], ["O", 0.6261, 0.9377, 0.8355], ["O", 0.571, 0.4761, 0.103], ["Hf", 0.3932, 0.3225, 0.4255], ["O", 0.5731, 0.0046, 0.0781], ["O", 0.423, 0.5843, 0.2249], ["O", 0.2918, 0.3189, 0.2717], ["O", 0.7678, 0.8868, 0.5983], ["O", 0.1117, 0.1022, 0.7152], ["Hf", 0.2427, 0.1057, 0.8436], ["Hf", 0.6691, 0.342, 0.1998], ["Hf", 0.7298, 0.1305, 0.0208], ["Sn", 0.234, 0.3987, 0.8688], ["O", 0.7176, 0.934, 0.2654], ["O", 0.0347, 0.3417, 0.6676], ["Hf", 0.4059, 0.4119, 0.1524], ["Sn", 0.9863, 0.7968, 0.3271], ["O", 0.3056, 0.4325, 0.0174], ["Hf", 0.8006, 0.4902, 0.6668], ["O", 0.1425, 0.0931, 0.2193], ["Hf", 0.7334, 0.8428, 0.4242], ["O", 0.8891, 0.4717, 0.8328], ["O", 0.3318, 0.7852, 0.6993], ["O", 0.3823, 0.016, 0.9212], ["Hf", 0.6226, 0.8395, 0.997], ["O", 0.361, 0.8584, 0.2345], ["O", 0.1581, 0.8244, 0.311], ["Hf", 0.7637, 0.0015, 0.7328], ["N", 0.9584, 0.7394, 0.9852], ["O", 0.1001, 0.025, 0.9514], ["O", 0.1372, 0.5453, 0.8504], ["O", 0.5546, 0.7882, 0.158], ["O", 0.4414, 0.4308, 0.545], ["O", 0.276, 0.1799, 0.0157], ["Sn", 0.8661, 0.6454, 0.1118], ["O", 0.7784, 0.9501, 0.0013], ["O", 0.043, 0.4017, 0.3662], ["O", 0.6329, 0.4326, 0.7566], ["Hf", 0.3012, 0.6974, 0.2775], ["Sn", 0.9744, 0.198, 0.7505], ["Hf", 0.511, 0.5228, 0.6627], ["O", 0.9438, 0.176, 0.361], ["O", 0.9483, 0.8928, 0.1715], ["O", 0.8843, 0.115, 0.6183], ["O", 0.5822, 0.1767, 0.9215], ["O", 0.5241, 0.3785, 0.3116], ["O", 0.7515, 0.5168, 0.2167], ["Sn", 0.9131, 0.3585, 0.9685]]}, "run_times": ["r²SCAN and HSE06 on the channel's crystal in our DFT code (8 atoms): 8 s on 16 vCPUs (Intel Xeon).", "melt, quench and vibrations of the glass with PET-MAD, 6 runs (105 atoms): 1,561 to 1,660 s each on 4 vCPUs (AMD EPYC).", "r²SCAN relaxation of the glass in our DFT code, 6 runs (105 atoms): 185 to 897 s each on 16 vCPUs (AMD EPYC).", "levels of the glass in our DFT code, once with HSE06 and twice with dielectric-dependent PBE0, 6 runs (105 atoms): 459 to 906 s each on 16 vCPUs (AMD EPYC, Intel Xeon).", "melt and quench of the insulator on the channel with PET-MAD, 10 runs (275 atoms): 801 to 3,476 s each on 16 vCPUs (AMD EPYC, Intel Xeon).", "r²SCAN relaxation of the stack in our DFT code, 10 runs (371 atoms): 327 to 1,186 s each on 16 vCPUs (AMD EPYC, Intel Xeon)."]}